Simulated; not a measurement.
{"formula": "Sr3Te2Se", "space_group": "P-3m1", "property": "surface energy and band edges", "of": {"face": "(1 0 -1 1)", "termination": "half a plane of Sr, with Te at 0.60 Å, Sr at 1.20 Å and Se at 1.88 Å beneath it as cut"}, "method": {"name": "r²SCAN+rVV10 on a slab, with HSE06 for the band edges that are marked so", "program": "dft", "known_error": "In our tests on ten faces, ionisation energies were on average 0.4 eV off in HSE06 and 0.8 in r²SCAN, and up to 1.1 and 1.7 too low (MgO), and seven faces' affinities 0.3 and 0.4 eV off on average, and up to 0.9 and 1.2; the surface energy is untested."}, "notes": ["The band edges are the crystal's own, and leave out the face's states in the gap.", "The cut leaves half of one plane on each side, and a face that ends in a whole plane can have very different values.", "The cut breaks 9.0 Sr–Te (3.31 Å) and 3.6 Sr–Se (3.18 Å) bonds per nm², for the two new faces together.", "The slab is bare and stoichiometric. A learned potential (PET-OMat) chose its cut and starting positions, from which r²SCAN+rVV10 relaxed it, with its middle held. A reconstruction may have been missed.", "The remaining notes are on the crystal's structure and ground state.", "The gap in r²SCAN+rVV10 is typically 20 to 30% too narrow, by our tests.", "With spin–orbit coupling a gap in r²SCAN+rVV10 is usually too narrow, so it needn't be nearer the real one than the gap without."], "values": {"surface_energy_J_per_m2": 0.67, "ionisation_energy_eV": 4.29, "electron_affinity_eV": 2.2, "ionisation_energy_hse06_eV": 4.49, "electron_affinity_hse06_eV": 2.03, "gap_at_face_eV": 1.95, "filled_surface_states_above_valence_top_eV": 0.13, "tensile_surface_stress_averaged_over_directions_N_per_m": 0.2, "outer_atoms_move_out_from_slab_middle_A": {"Sr": -0.09}}, "structure": {"cell": {"a": 4.61, "c": 11.32}, "sites": [["Sr", "1a", 0, 0, 0], ["Sr", "2d", "1/3", "2/3", 0.3467], ["Te", "2d", "1/3", "2/3", 0.8268], ["Se", "1b", 0, 0, 0.5]], "relaxed_in": "r²SCAN+rVV10", "starting_structure": "a calculated one from the Open Quantum Materials Database", "slab": {"atoms": 72, "thickness_A": 22.6, "surface_cell": {"a": 9.22, "b": 12.22, "gamma": 79.1}}}, "ground_state": {"method": "r²SCAN+rVV10", "program": "dft", "energy_above_hull_meV_per_atom": 15, "magnetic_order": "none"}, "notes_on_the_results": {"notes": ["The values leave out spin–orbit coupling, which takes the crystal's gap from 2.08 to 1.83 eV, and can move both band edges.", "Another cut of this face gives 0.69 J/m²."]}, "run_times": {"this_property": ["The learned potential PET-OMat, first guess at the structure, which DFT may not use (6 atoms): 13 s on 4 vCPUs (AMD EPYC).", "The learned potential PET-OMat, screening and relaxations of candidate slabs, 3 runs (at most 128 atoms): from 38 s (1 face) to 2.9 min (14 faces) on 16 vCPUs (AMD EPYC), summing to 4.2 min.", "r²SCAN+rVV10 relaxation in a fixed cell, 10 runs (cell with vacuum): from 26 s (24 atoms, 8 k-points, 5 steps) to 88 s (72 atoms, 4 k-points, 4 steps) on 16 vCPUs (AMD EPYC), summing to 8.8 min.", "r²SCAN+rVV10 single point, 13 runs (cell with vacuum): from 17 s (48 atoms, 2 k-points) to 75 s (72 atoms, 6 k-points) on 16 vCPUs (AMD EPYC), summing to 7.4 min.", "r²SCAN+rVV10 single point, 6 runs: from 11 s (6 atoms, 70 k-points) to 36 s (24 atoms, 6 k-points, cell with vacuum) on 4 vCPUs (AMD EPYC), summing to 2.2 min.", "r²SCAN+rVV10 single point with band energies, 5 runs (cell with vacuum): from 49 s (36 atoms, 10 k-points, bands at 18 k-points) to 3.4 min (72 atoms, 6 k-points, bands at 14 k-points) on 16 vCPUs (AMD EPYC), summing to 10 min.", "r²SCAN+rVV10 single point with band energies (6 atoms, 50 k-points, bands at 1 k-point): 6 s on 4 vCPUs (AMD EPYC).", "HSE06 single point with band energies (6 atoms, 50 k-points, bands at 1 k-point): 18 s on 16 vCPUs (AMD EPYC).", "HSE06 single point, 5 runs (cell with vacuum): from 45 s (30 atoms, 3 k-points) to 2.5 min (48 atoms, 4 k-points) on 16 vCPUs (AMD EPYC), summing to 7.8 min.", "Together these used 10 vCPU-hours.", "These runs were for 5 cuts of its faces together."]}}